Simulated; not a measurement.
{"formula": "BaSb2Se4", "space_group": "P2_1/c", "property": "point defect", "of": {"defect": "Sb on Se's site", "site": ["Se", "4e", 0.3978, 0.0758, 0.3967]}, "method": {"name": "HSE06 supercell at one k-point, with the atoms held where r²SCAN+rVV10 left them after a search in PBEsol, and corrected for its size", "program": "VASP 6.6.1, with our DFT code for the band gap and the permittivities, and pydefect 0.10.1 for the correction"}, "notes": ["Only the nearest neighbours are listed, so longer bonds may be left out.", "The remaining notes are on the crystal's structure and ground state.", "The gap in r²SCAN+rVV10 is typically 20 to 30% too narrow, by our tests."], "caution": "Some of these results are doubtful; see the notes after them.", "structure": {"cell": {"a": 8.572, "b": 20.863, "c": 12.495, "beta": 132.21}, "sites": [["Ba", "4e", 0.1572, 0.1913, 0.1053], ["Ba", "4e", 0.3378, 0.7039, 0.8951], ["Sb", "4e", 0.0106, 0.5058, 0.3551], ["Sb", "4e", 0.1611, 0.6224, 0.1422], ["Sb", "4e", 0.3773, 0.1108, 0.882], ["Sb", "4e", 0.3956, 0.0347, 0.5936], ["Se", "4e", 0.0168, 0.0362, 0.6654], ["Se", "4e", 0.1906, 0.6454, 0.3595], ["Se", "4e", 0.2017, 0.2172, 0.8564], ["Se", "4e", 0.2321, 0.1553, 0.5717], ["Se", "4e", 0.2343, 0.5879, 0.6787], ["Se", "4e", 0.3174, 0.7301, 0.1461], ["Se", "4e", 0.3643, 0.0584, 0.0695], ["Se", "4e", 0.3978, 0.0758, 0.3967]], "relaxed_in": "r²SCAN+rVV10", "starting_structure": "a measured one from the Crystallography Open Database"}, "values": {"host_band_gap_eV": 1.64, "stable_charges": [2, 1, -1], "further_charges_may_be_stable": true, "transition_levels": [{"charges": "+2/+1", "above_valence_band_eV": 0.09, "below_conduction_band_eV": 1.55}, {"charges": "+1/-1", "above_valence_band_eV": 0.61, "below_conduction_band_eV": 1.04}]}, "ground_state": {"method": "r²SCAN+rVV10", "program": "our DFT code", "energy_above_hull_meV_per_atom": 0, "magnetic_order": "none"}, "notes_on_the_results": {"notes": ["Charges from +3 to −1 were calculated, in a supercell of 112 atoms whose images lie 12.5 Å apart. There, at one mean-value k-point, away from Γ, VASP relaxed 16 defect structures with PBEsol, and then, with r²SCAN+rVV10, the best at each charge that the defect held. A relaxation stops, often at its first step in the second functional, once it is predicted to gain under 4 meV more in the first or 8 meV in the second, and that gain is counted. One that runs out of steps may have up to 50 meV left. The size correction (after Kumagai and Oba) uses a static permittivity of 17 to 50 by axis. Of three sites it is on the one that is lowest at a charge of −1, by 0.02 and 0.78 eV in PBEsol. Its other charges were started only there, and on another site its levels may differ. Of the eight sites that Se has, only three were calculated.", "VASP then ran HSE06 on six of the defect's structures and on the perfect cell, with the atoms held. Those are the states that were stable in r²SCAN or might become so, and the hybrid hasn't tested any other charge. The valence-band top is the perfect cell's highest level, moved by r²SCAN's step from its k-point to the true top, and the gap of 1.6 eV is HSE06's by our DFT code. These values leave out spin–orbit coupling, which narrows the ground state's gap by 0.07 eV.", "As the Fermi level rises through the gap, the defect's charge goes from +2 to +1, then −1. (+2/+1) lies 0.09 eV above the valence-band top and 1.55 eV below the conduction-band bottom. (+1/−1) lies 0.61 eV above the valence-band top and 1.04 eV below the conduction-band bottom. It takes more than one electron at once, but there the charge 0 lies 0.09 eV higher, so near that a negative U isn't shown.", "Counting from the valence-band top, the study from r²SCAN+rVV10's energies, in the same gap, has (+2/+1) at 0.16 eV; (+1/−1) at 0.57 eV.", "At a charge of −1, it has 3 Sb at 2.82 to 2.95 Å and 2 Ba at 3.46 to 3.58 Å, where Se had 3 Sb at 2.62 to 3.08 Å and 2 Ba at 3.33 to 3.64 Å. At a charge of +1, it has 1 Se at 2.72 Å, 2 Sb at 2.85 to 3.03 Å and 2 Ba at 3.42 to 3.74 Å, where Se had 3 Sb at 2.62 to 3.08 Å and 2 Ba at 3.33 to 3.64 Å (of which 1 Sb is now 3.33 Å away), and lies 0.5 Å off the site. At a charge of +2, with one unpaired electron and 48% of the atoms' spin on one Sb and one Se, it has 1 Se at 2.69 Å, 2 Sb at 2.87 to 3.09 Å and 2 Ba at 3.48 to 3.80 Å, where Se had 3 Sb at 2.62 to 3.08 Å and 2 Ba at 3.33 to 3.64 Å (of which 1 Sb is now 3.37 Å away), and lies 0.6 Å off the site.", "That near the valence-band top, and at so high a charge, (+2/+1) may not lie in the gap at all, given the error of the correction for the cell's size."], "on_the_method": {"known_error": "This sort of defect wasn't checked systematically, but donors' levels deeper than 0.1 eV were 0.3 eV from measured ones on average, and anion vacancies' 0.5 eV."}}, "run_times": {"this_property": ["Our DFT code, r²SCAN single point, 2 runs (56 atoms): 21 s (8 k-points) and 43 s (24 k-points) on 16 vCPUs (AMD EPYC).", "Our DFT code, r²SCAN single point with band energies, 6 runs (56 atoms, 8 k-points): from 32 s (bands at 11 k-points) to 1.9 min (bands at 53 k-points) on 16 vCPUs (AMD EPYC), summing to 7.0 min.", "Our DFT code, r²SCAN single point with band energies (56 atoms, 16 k-points, bands at 4 k-points): 3.2 min on 4 vCPUs (Intel Xeon).", "Our DFT code, HSE06 single point with band energies (56 atoms, 4 k-points, bands at 3 k-points): 95 min on 32 vCPUs (Intel Xeon).", "Our DFT code, r²SCAN DFPT Γ-point phonons, permittivity and Born charges with their ground state (56 atoms, 12 k-points, further k-points of its own for the field's response): 17 min on 16 vCPUs (AMD EPYC).", "Our DFT code, r²SCAN DFPT Γ-point phonons with their ground state (56 atoms, 36 k-points): 32 s on one H100 GPU.", "pydefect, finite-size charge corrections, 27 runs: 2 to 6 s each on 4 vCPUs (AMD EPYC), summing to 85 s.", "Its runs, timed or not, include those on the perfect crystal, and the semilocal search for the defect's structures."]}}